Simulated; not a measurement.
{"film": "amorphous Ga–Zn oxide (Ga:Zn = 5:1)", "defect": "one added H", "method": "Plane-wave PAW DFT in VASP 6.6.1, with the potentials In_d, Ga_d_GW, Zn, O and H, at 450 eV, in a periodic amorphous cell of about 72 metal atoms, made self-consistent at the one k-point (¼, ¼, ¼). Each run begins with a rough one in PBEsol, which in a charged cell gives a BRMIX warning, as it starts from neutral atoms. Every run is a single point at a structure that r²SCAN relaxed in our DFT code, in a cell that a learned potential had quenched. A defect's structure is a minimum from a search about one site. It needn't be the lowest there, nor its charge the stable one. The cell has one defect for about 100 O, and a uniform background cancels any charge. Its O are matched to the perfect film's by the least movement, which also names any vacant site, and a distance from the defect is from the nearest of that site and its H. r²SCAN and LAK are meta-GGAs, and HSE06 is a screened hybrid. A shift is a core electron's binding energy, as XPS sees it, less its element's mean in the perfect cell. An initial-state shift has no hole, and is that of the depth of r²SCAN's 1s level, for the metals too. A shift with the hole comes from the cost in total energy of taking an electron from one atom's O 1s, In 3d, Ga 2p or Zn 2p shell and out of the cell, while the valence electrons relax, without spin, and the atoms and the other core electrons are held. That cost less the 1s level's depth is set against its mean over eight O, or two atoms of that metal, drawn at random from the perfect cell, and the difference is added to the initial-state shift. A defect's cell is aligned with the perfect one on the levels of the half of the atoms that lie furthest from the defect. The atoms described are any hydroxyl's O, the nearest metal to any H on metal and, where electrons are trapped, the nearby metal or pair of metals whose spheres gain most s electrons in r²SCAN. Beside an H, those must also match the metals that hold the electrons in our DFT code. If that leaves no O or no metal, the most changed one is added, which is that within 4 Å whose 1s level the defect moves most, up or down. In, Ga and Zn count as bonded to O within 2.65, 2.35 and 2.5 Å, and to H within 2.45, 2.2 and 2.25, and H to O within 1.3.", "film's_making": "The film is modelled by 8 cubic, periodic and stoichiometric cells of 174 atoms, with no surface and no hydrogen of their own. A learned potential cooled each from a melt, at 10 K/ps from 1,900 to 700 K, at no pressure. r²SCAN relaxed the cells to zero pressure, though a cube keeps a shear stress of about 1 GPa, and aged them: it put a vacancy (neutral, and +2) or a proton at each O, or a hydride beside each metal atom, relaxed, undid that and relaxed again, and kept any form that was over 0.04 eV lower with no O–O or metal–metal bond. A wider search can still find lower ones. A sputtered or ALD film isn't made so, and its structure may differ.", "known_errors": "An initial-state shift can have the wrong sign beside a defect: in our first 450 or so defects, r²SCAN's hole added 0.4 to 1.0 eV at a hydroxyl, and took 0.3 to 1.0 eV from a metal with trapped electrons, 0.2 ± 0.1 from a hydride's metal and 0.1 ± 0.2 from an O beside a vacancy. Beside a charged defect that was alone, with no free carriers, the shifts would be roughly 0.2 eV higher for each positive charge and lower for each negative one, which can be 100% of them, and that isn't added. The few drawn atoms leave the zero of the shifts with a hole unsure by about 0.04 eV, or 8% of a shift of 0.5 eV. In five defects' cells, a cutoff of 600 eV or four k-points moved r²SCAN's shifts by at most 0.01 eV, or 2% of their mean size. Between gases, such shifts were within about 5% of those of PySCF with all electrons, though each metal had only two or three gases. No larger cell was tried, and no second code has repeated a film.", "lab_check": "Against hydroxyls' measured O 1s shifts in eight crystalline hydroxides and oxyhydroxides, r²SCAN's were 14% (0.16 eV) off on average, mostly too small, which passes our bar of 25%. LAK's and HSE06's were 12% off. In amorphous InGaZnO₄, ZnGa₂O₄ and ZnAl₂O₄, seven separations of O 1s from a metal's line, less the same in that metal's own oxide, were 92% (0.23 eV) off in r²SCAN, which misses that bar, though the sources themselves scatter by 0.1 to 0.3 eV. The shifts of metal–metal bonds in GaSe and InSe had the right sign and were 33% too small, but are too few for a test. No shift at a vacancy or a hydride was checked.", "series": "XPS shifts: added H atoms in amorphous Ga–Zn oxide (Ga:Zn = 5:1)", "cell": {"name": "cell 6, site 141", "atoms_with_no_defect": "Ga60 Zn12 O102", "side_Å": 12.78, "film's_density_g/cm³": 5.2}, "charge": "−1", "hydrogen_is": "a hydroxyl", "atoms_within_4_Å_of_the_defect_or_described_below,_by_their_numbers_in_this_cell,_xyz_in_Å": "H 174: 0.00 0.00 0.00; O 108: -0.60 -0.61 0.47; O 74: 1.59 1.09 -0.58; Ga 49: 0.34 -1.83 1.61; Ga 44: -0.61 -0.79 -2.60; Ga 10: 2.74 0.13 0.47; O 172: 1.96 -0.86 1.86; Ga 53: -2.60 -1.12 -0.17; Zn 65: 1.37 2.86 0.33; Ga 22: -0.87 1.60 -2.63; O 141: 0.71 -2.09 -2.34; Zn 62: -0.32 1.79 2.68; O 135: -2.00 -1.80 -1.82; O 150: 0.78 -3.18 0.39; O 149: -1.94 2.22 1.73; O 103: -2.37 -1.94 1.55; O 134: 1.48 2.24 2.20; Ga 14: 2.23 1.30 -2.32; O 133: -0.64 -0.04 3.42; O 75: -2.12 2.46 -1.59; O 91: 3.38 -1.16 -0.63; O 109: -3.63 0.48 -0.34; Ga 48: 0.14 -3.47 -1.27; Ga 23: -2.09 3.10 0.13; O 104: 0.85 2.49 -2.71; Ga 45: -2.25 -0.90 3.09; O 110: -0.32 3.91 0.29", "about_this_form": ["Its H is bonded as at charge +1, and metals nearby trap the two further electrons. Except in Ga-rich films with no In, such forms nearly always lie over their site's form at +1 in HSE06, even with the Fermi level at the conduction edge."], "atoms": [{"line": "O 1s of atom 108", "is": "a hydroxyl's O", "neighbours_(and_how_many_O_each_metal_has)": "Ga at 1.92 Å (4 O), Ga at 2.17 Å (5 O); H at 0.974 Å", "from_the_defect_Å": 0.97, "in_the_perfect_film": "Ga at 1.81 Å (4 O), Ga at 1.83 Å (4 O), Ga at 2.23 Å (5 O)", "moved_from_there_Å": 2.32, "initial-state_shift_in_r²SCAN_eV": 0.48, "of_which_the_change_from_the_perfect_film_eV": 0.79, "shift_with_the_hole_eV": {"r²SCAN": 0.97, "LAK": 1.11, "HSE06": 0.99}}, {"line": "Ga 2p of atom 22", "is": "a metal with a share of the trapped electrons", "neighbours": "O at 1.84, 1.91 and 1.94 Å; nearest metal Ga at 2.40 Å", "from_the_defect_Å": 3.2, "in_the_perfect_film": "O at 1.79, 1.83, 1.87 and 1.89 Å; nearest metal Ga at 3.05 Å", "moved_from_there_Å": 0.36, "s_electrons_gained_in_r²SCAN": 0.1, "initial-state_shift_in_r²SCAN_eV": -0.06, "of_which_the_change_from_the_perfect_film_eV": 0.22, "shift_with_the_hole_eV": {"r²SCAN": -0.41, "LAK": -0.48, "HSE06": -0.44}}, {"line": "Ga 2p of atom 44", "is": "a metal with a share of the trapped electrons", "neighbours": "O at 1.86, 1.88 and 1.90 Å; nearest metal Ga at 2.40 Å", "from_the_defect_Å": 2.78, "in_the_perfect_film": "O at 1.81, 1.81, 1.83 and 1.85 Å; nearest metal Ga at 2.87 Å", "moved_from_there_Å": 0.33, "s_electrons_gained_in_r²SCAN": 0.09, "initial-state_shift_in_r²SCAN_eV": -0.32, "of_which_the_change_from_the_perfect_film_eV": 0.06, "shift_with_the_hole_eV": {"r²SCAN": -0.66, "LAK": -0.73, "HSE06": -0.71}}], "other_atoms_within_4_Å": {"columns": "the atom (and its neighbours), its distance from the defect in Å, its initial-state shift in r²SCAN, and the change in that from the perfect film, in eV", "rows": ["O 74 (Ga2Zn) 2.01 0.34 0.35", "Ga 49 (4 O) 2.46 0.03 -0.07", "Ga 10 (4 O) 2.79 -0.29 0.11", "O 172 (Ga3) 2.84 0.33 -0.14", "Ga 53 (5 O) 2.84 -0.37 -0.38", "Zn 65 (4 O) 3.19 0.53 0.18", "O 141 (Ga2Zn) 3.22 -0.24 -0.19", "Zn 62 (4 O) 3.24 0.49 0.12", "O 135 (Ga3) 3.25 -0.34 -0.03", "O 150 (Ga2Zn) 3.29 -0.14 -0.24", "O 149 (GaZn2) 3.42 -0.24 -0.01", "O 103 (Ga3) 3.43 -0.14 -0.65", "O 134 (GaZn2) 3.47 -0.18 0.10", "Ga 14 (4 O) 3.47 0.32 0.14", "O 133 (Ga2Zn) 3.48 0.45 0.28", "O 75 (Ga3, was Ga2Zn) 3.62 -0.25 0.38", "O 91 (Ga2Zn) 3.63 -0.21 -0.10", "O 109 (Ga3) 3.68 -0.68 -0.43", "Ga 48 (4 O) 3.69 -0.03 -0.08", "Ga 23 (4 O) 3.74 0.11 0.15", "O 104 (Ga3) 3.77 0.49 -0.04", "Ga 45 (4 O) 3.93 -0.19 -0.24", "O 110 (Ga2Zn) 3.93 0.13 0.19"]}, "initial-state_shifts_in_r²SCAN_of_the_cell's_101_O_other_than_a_hydroxyl's": {"mean_change_from_the_perfect_film_of_the_14_within_4_Å_eV": -0.04, "greatest_eV": {"here": 1.22, "at_the_same_sites_in_the_perfect_film": 1.24}, "number_over_+0.8_eV": {"here": 5, "at_the_same_sites_in_the_perfect_film": 4}}, "rough_addition_to_the_shifts_beside_the_defect_if_it_were_alone,_with_no_background_or_free_carriers,_as_a_point_charge_in_the_film's_calculated_static_permittivity_eV": -0.24, "mean_seconds_for_one_hole_on_16_vCPUs,_with_the_last_two_starting_from_r²SCAN's_orbitals": {"the start in PBEsol": 225, "r²SCAN": 268, "LAK": 309, "HSE06": 3085}, "run_times": ["r²SCAN ground state, with core levels and field gradients, in VASP, 2 runs (174 to 175 atoms): 408 to 582 s each on 16 vCPUs (AMD EPYC, Intel Xeon).", "single points with a core hole in r²SCAN, then LAK, then HSE06, in VASP, 3 runs (175 atoms): 2,793 to 4,796 s each on 16 vCPUs (AMD EPYC, Intel Xeon).", "LAK ground state, with core levels and field gradients, in VASP (175 atoms): 727 s on 16 vCPUs (Intel Xeon).", "HSE06 ground state, with core levels and field gradients, in VASP (175 atoms): 4,251 s on 16 vCPUs (AMD EPYC)."]}